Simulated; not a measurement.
{"formula": "Ba2Si3O8", "space_group": "P2_1", "property": "point defect", "of": {"defect": "Si vacancy", "site": ["Si", "2a", 0.2236, 0.4323, 0.7752]}, "method": {"name": "r²SCAN supercell at one k-point, searched from several starting structures in PBEsol, corrected for its size, and set against HSE06's band edges", "program": "VASP 6.6.1, with our DFT code for the band edges and the permittivity, and pydefect 0.10.1 for the correction", "known_error": "This sort of defect wasn't checked systematically, but donors' levels deeper than 0.1 eV were 0.4 eV from measured ones on average, and anion vacancies' 0.6 eV; formation energies were 0.5 eV off for Schottky and Frenkel pairs, nearly all in halides, and a like calculation of neutral oxygen vacancies was 0.8 eV off."}, "notes": ["Only the nearest neighbours are listed, so longer bonds may be left out. An element's sites are numbered in the order in which the structure lists them.", "The remaining notes are on the crystal's structure and ground state.", "The gap in r²SCAN is typically 20 to 30% too narrow, by our tests."], "caution": "Some of these results are doubtful; see the notes after them.", "structure": {"cell": {"a": 12.47, "b": 4.693, "c": 13.992, "beta": 93.49}, "sites": [["Ba", "2a", 0.0819, 0, 0.1107], ["Ba", "2a", 0.083, 0.9547, 0.6112], ["Ba", "2a", 0.356, 0.4678, 0.5308], ["Ba", "2a", 0.3568, 0.4554, 0.0329], ["Si", "2a", 0.1498, 0.0221, 0.3886], ["Si", "2a", 0.1506, 0.9311, 0.8884], ["Si", "2a", 0.2236, 0.4323, 0.7752], ["Si", "2a", 0.224, 0.5289, 0.2758], ["Si", "2a", 0.4715, 0.5256, 0.812], ["Si", "2a", 0.475, 0.5268, 0.3123], ["O", "2a", 0.0293, 0.9531, 0.4153], ["O", "2a", 0.0309, 0.0097, 0.9152], ["O", "2a", 0.1409, 0.6031, 0.8424], ["O", "2a", 0.1469, 0.356, 0.3475], ["O", "2a", 0.184, 0.8576, 0.2898], ["O", "2a", 0.1898, 0.1003, 0.7923], ["O", "2a", 0.213, 0.4494, 0.1659], ["O", "2a", 0.2135, 0.499, 0.6644], ["O", "2a", 0.2352, 0.9539, 0.9787], ["O", "2a", 0.2347, 0.9815, 0.4778], ["O", "2a", 0.3428, 0.49, 0.8272], ["O", "2a", 0.3457, 0.4971, 0.3253], ["O", "2a", 0.4649, 0.9468, 0.5886], ["O", "2a", 0.4657, 0.9443, 0.0901], ["O", "2a", 0.4962, 0.8587, 0.7855], ["O", "2a", 0.4986, 0.3592, 0.7136]], "relaxed_in": "r²SCAN", "starting_structure": "a calculated one from the Materials Project"}, "values": {"stable_charges": null, "transition_levels": null, "formation_energy_with_fermi_level_at_valence_band_top_eV": null, "formation_energy_with_fermi_level_in_mid_gap_eV": null}, "ground_state": {"method": "r²SCAN", "program": "our DFT code", "energy_above_hull_meV_per_atom": 0, "magnetic_order": "none"}, "notes_on_the_results": {"notes": ["Charges from +2 to −4 were calculated, in a supercell of 104 atoms whose images lie 9.4 Å apart. There, at one mean-value k-point, away from Γ, VASP relaxed 181 defect structures with PBEsol, and then, with r²SCAN, the best at each charge that the defect held. A relaxation stops, often at its first step in the second functional, once it is predicted to gain under 4 meV more in the first or 8 meV in the second, and that gain is counted. One that runs out of steps may have up to 50 meV left. The size correction (after Kumagai and Oba) uses a static permittivity of 6.8 to 10.0 by axis. Each of three sites of Si had its own search through the charges. The numbers here are for the site Si3, on which the defect costs least in PBEsol at a charge of −4. Of the six sites that Si has, only three were calculated.", "The band edges are HSE06's, by our DFT code, 6.3 eV apart. Aligned by the mean electrostatic potential, HSE06's valence-band top lies 0.80 eV below r²SCAN's, and its conduction-band bottom 0.31 eV above r²SCAN's, whose gap is 5.17 eV with the supercell's settings. Unless it is said below, a deep level stays put while those edges move, so its depth changes by that edge's shift.", "The defect's levels aren't settled, since at a charge of −1 a run didn't finish or didn't settle.", "The study goes on without counting those runs of the defect, so none of the numbers below is settled. As the Fermi level rises through the gap, the defect's charge goes from +2 to +1, then 0, then −1, then −2, then −3, then −4. (+2/+1) lies 0.82 eV above the valence-band top and 5.46 eV below the conduction-band bottom. (+1/0) lies 1.91 eV above the valence-band top and 4.37 eV below the conduction-band bottom. (0/−1) lies 2.69 eV above the valence-band top and 3.60 eV below the conduction-band bottom. (−1/−2) lies 3.34 eV above the valence-band top and 2.94 eV below the conduction-band bottom. (−2/−3) lies 3.88 eV above the valence-band top and 2.40 eV below the conduction-band bottom. (−3/−4) lies 3.96 eV above the valence-band top and 2.32 eV below the conduction-band bottom.", "At a charge of −4, one O atom nearby moves 1.2 Å away from the site, and then has 3 Ba at 2.32 to 2.51 Å and 1 O at 2.82 Å, while one other O atom moves 0.9 Å away from the site. At a charge of −3, with one unpaired electron and 91% of the atoms' spin on one O, its 4 nearest O (at first 1.58 to 1.65 Å away) move by 0.2 to 0.6 Å outwards. At a charge of −2, one O atom nearby moves 1.2 Å, and then has 1 O at 1.48 Å, while 2 other O atoms move 0.6 to 0.9 Å. At a charge of −1, with one unpaired electron and 91% of the atoms' spin on two O, one O atom nearby moves 3.0 Å, into the empty site, and then has 1 O at 1.36 Å, while one other O atom moves 1.6 Å towards the site. At a charge of 0, one O atom nearby moves 2.7 Å, into the empty site, and then has 2 O at 1.38 to 1.62 Å, while one other O atom moves 1.6 Å towards the site.", "Formation energy, not settled: 4.95 eV with the Fermi level in mid-gap (2.67 eV at the valence-band top and −5.86 eV at the conduction-band bottom), under the conditions of growth that favour the defect most, with a chemical potential, counted from the element at 0 K, of −6.99 eV for Si, in equilibrium with O₂ gas at 1000 K and 1 bar, solid BaSi₂O₅ from the Materials Project and solid BaSiO₃ from the Materials Project. Under the conditions that favour it least, it costs 6.99 eV more. Where the energy is below zero, the defect would form until it had moved the Fermi level.", "At a charge of −2 the defect can capture a hole from the valence-band top, which frees 3.34 eV. Its luminescence isn't settled, since its levels aren't, so these numbers are only for information. The atoms then rearrange, by 23.6 amu^½ Å in mass-weighted distance, and give 1.50 eV to phonons, so the emission peaks at 1.84 eV. Of that relaxation, 0.41 eV is the correction for the cell's size, mostly for the ions' polarisation beyond it. The motion and its forces are only those within the cell. An atom moves by 1.5 Å or more, so that distance is too long if a like site lies nearer. By the forces that set off that motion, the phonons' mean energy is 49 meV, and so the Huang–Rhys factor is 31. That makes the band 0.64 eV wide at half its height in the cold, and 0.74 eV at 300 K. The two states' parabolas cross 0.56 eV up, which is the classical barrier to capture without light. Any error in HSE06's gap passes into these energies.", "At a charge of +2, +1, 0 and −1 at least one starting structure didn't settle, or rearranged the whole cell, and is left out. At a charge of −2 or above, the vacancy's holes can bond the anions around it in many ways. So further starting structures brought those anions together, or moved one towards the empty site. The most promising new structures, if any, were also relaxed in r²SCAN, and count where it finds them clearly lower. A still lower one isn't ruled out.", "The levels on the other sites are only for information, and are from r²SCAN's energies, counted from HSE06's valence-band top. On Si5 it costs 0.95 eV less in mid-gap, and has (+2/0) at 0.37 eV; (0/−1) at 2.01 eV; (−1/−3) at 3.97 eV; (−3/−4) at 4.34 eV, though that isn't settled. On Si1 it costs 0.41 eV less in mid-gap, and has (+1/0) at 1.54 eV; (0/−1) at 2.69 eV; (−1/−2) at 3.79 eV; (−2/−4) at 4.47 eV, though that isn't settled. On Si5 the levels aren't settled, since at a charge of +2, 0 and −2 a run didn't finish or didn't settle. On Si1 the levels aren't settled, since at a charge of +2 and 0 a run didn't finish or didn't settle. So a lower state on another site may have been missed."]}, "run_times": {"this_property": ["Our DFT code, r²SCAN single point (52 atoms, 12 k-points): 16 s on 16 vCPUs (AMD EPYC).", "Our DFT code, HSE06 single point with band energies (52 atoms, 6 k-points, bands at 6 k-points): 6.8 min on 32 vCPUs (AMD EPYC).", "Our DFT code, r²SCAN single point with band energies (52 atoms, 30 k-points, bands at 4 k-points): 24 s on 16 vCPUs (AMD EPYC).", "Our DFT code, r²SCAN DFPT Γ-point phonons, permittivity and Born charges with their ground state (52 atoms, 12 k-points, further k-points of its own for the field's response): 7.2 min on 16 vCPUs (AMD EPYC).", "pydefect, finite-size charge corrections, 145 runs: 2 to 5 s each on 4 vCPUs, summing to 6.5 min.", "Its runs, timed or not, include those on the perfect crystal, and any on an element, but not those behind its hull of competing phases."]}}